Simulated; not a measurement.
{"step": "CHC* → C2* + H*", "covered_by": "Si*, 16 in the cell, or 13.7 a nm²", "face": "CoSi(100)", "about": "Part of a network of reactions for the thermal atomic layer deposition of CoSi on itself. The slab was cut from the crystal at rev-vdW-DF2's lattice (a = 4.419 Å), and is 7.5 Å thick, with its lowest 50% of atoms held and Co and Si outermost. In rev-vdW-DF2 it had the lowest surface energy, by only 1 to 3%, of 29 endings of 6 low-index faces that aren't polar, each in its smallest cell, at chemical potentials midway between those of the film's equilibria with its two neighbouring solids. In rev-vdW-DF2's tests of this slab with Cl, CO and an adatom, a finer k-mesh than the energies' moved an energy of adsorption by up to 0.008 eV (0.5%), a wider cell (where the site was the same) by 0.005 eV (0.3%), and more held layers by 0.01 eV (0.7%), where the percentages are of those energies' mean size. The clean slab has no moment in rev-vdW-DF2, but r²SCAN+rVV10 has a magnetic state that is 20 meV an atom lower, which isn't used.", "method": "Plane-wave PAW DFT in our DFT code. rev-vdW-DF2 made the structures and vibrations, from starts that learned potentials proposed, and r²SCAN+rVV10, optB88-vdW and RPBE are single points on those structures. optB88-vdW is close kin to rev-vdW-DF2, so their agreement shows little. RPBE has no dispersion, so it binds large fragments too weakly, to the slab and to each other. A star marks what is adsorbed. Energies are electronic, with no zero-point energy unless they say so. PET-MAD ran with D3 dispersion. The slab is Co48Si48, with its lowest 48 atoms held, in a cell of 1.17 nm² by 25 Å, with a dipole correction. Its k-mesh is 2×2 shifted for structures and 3×3 for energies, which are extrapolated from a Gaussian smearing of 0.2 eV. Each energy had a search for lower electronic states. rev-vdW-DF2's also tested for a magnet, and the other methods have spin only where it found one. In a bond or a structure the slab's atoms are marked (s) and the layer's (l), and z is from the slab's highest atom under the layer alone. Atoms count as bonded within 1.22 times the sum of their covalent radii plus 0.1 Å, and hollows of different stacking aren't told apart. Wavenumbers are with the slab held still, so by the reduced mass the stretch of a bond to one of its atoms is too low, by up to about half where that atom is much the lighter. The layer is held still too, so the stretch of a heavy atom's bond to one of its light atoms can be several times too low. The layer serves as the surface. Its atoms stay near their places in the lowest arrangement found in which all touch the slab, and none of the slab's moves by over about 1.8 Å. Each energy is taken against that layer alone. Whatever the equation names is added to the whole layer. Whether such a layer would form, or last at a process's temperature, isn't tested here. Each reactant and product is at its lowest found, in a cell of its own with the whole layer.", "the_layer_alone_in_rev-vdW-DF2": {"copies_by_their_bonds": {"Si to 1 Co and 1 Si": 6, "Si to 2 Co and 1 Si": 3, "Si to 1 Co": 2, "Si to 2 Co and 2 Si": 2, "Si to 1 Si": 2, "Si to 2 Co and 3 Si": 1}, "contacts_of_bonding_length_between_copies": {"Si–Si": 22}}, "search": "The learned potential PET-MAD began 18 scans and 40 guesses with the bonds half made, and refined the lowest. DFT tried 3 of its lowest paths, and a lower one may exist. Moves between sites are taken to be faster than the step.", "known_errors": ["Against 15 barriers of small molecules on Ru, Rh, Ir and NiAl, derived from measurements (three are those of functionals that match molecular beams, one of them RPBE), the mean absolute error was 0.41 eV (46% of the mean size) in rev-vdW-DF2, 0.50 (55%) in r²SCAN+rVV10, 0.35 (39%) in optB88-vdW and 0.16 (18%) in RPBE. On average rev-vdW-DF2 put the 7 from the gas 0.56 eV (77%) too low, the 5 splittings on the surface 0.29 eV (31%) too low and the 3 recombinations 0.28 eV (22%) too high. In rev-vdW-DF2, 29 differences between them of over 0.2 eV (0.87 on average) were 58% off, and 86% had the right sign. So rev-vdW-DF2 missed our pass mark (0.2 eV and 25%, with differences under 50% off and 85% right in sign). RPBE met it. Trends between faces are barely tested. No measured case had a halogen, a precursor or a large ligand, or was on Mo or a silicide.", "That check is of clean faces. Among spectators only two values were checked, water's binding among O on Ru and CO's barrier to burning among O on Rh (with 0.44 of a layer, against the measured 0.5), and the mean absolute error was 0.18 eV (20% of the mean size) in rev-vdW-DF2, 0.33 (37%) in r²SCAN+rVV10, 0.18 (21%) in optB88-vdW and 0.27 (30%) in RPBE. These are too few for a pass.", "A lower arrangement may exist. A fragment that is no step's reactant has seldom had such a start.", "Of 161 random states and tops on covered faces, a search twice as long from another seed found one lower by over 0.1 eV for 29 (18%), by 1.12 eV at most, and only a higher one for 25. It found one for 1 of the 2 that had none.", "In 14 random cases with no spin in the narrower cells, VASP's r²SCAN+rVV10 gave the saddles' heights over their two ends within 0.008 eV of this program's on average (1.0% of their mean size), and 0.04 eV at worst."], "outcome": "The top is a saddle that was converged on DFT's forces, with a negative curvature along its mode. DFT relaxations from its two sides gave the structures before and after it. Those could stop at 0.05 eV/Å, so either may be a shelf and no true minimum.", "top_above_the_reactants_eV": {"covered": {"rev-vdW-DF2": 1.87, "r²SCAN+rVV10": 2.03, "optB88-vdW": 1.93, "RPBE": 1.94, "range": "0.16 eV, 8% of their mean size (0.16 eV without RPBE)"}, "clean": {"rev-vdW-DF2": 0.83, "r²SCAN+rVV10": 0.72, "optB88-vdW": 1.0, "RPBE": 1.08}}, "top_above_the_products_eV": {"covered": {"rev-vdW-DF2": 1.32, "r²SCAN+rVV10": 1.27, "optB88-vdW": 1.34, "RPBE": 1.31, "range": "0.07 eV, 5% of their mean size (0.07 eV without RPBE)"}, "clean": {"rev-vdW-DF2": 0.38, "r²SCAN+rVV10": 0.38, "optB88-vdW": 0.42, "RPBE": 0.43}}, "reaction_energy_eV": {"covered": {"rev-vdW-DF2": 0.55, "r²SCAN+rVV10": 0.77, "optB88-vdW": 0.59, "RPBE": 0.63, "range": "0.22 eV, 35% of their mean size (0.22 eV without RPBE)", "signs": "agree"}, "clean": {"rev-vdW-DF2": 0.45, "r²SCAN+rVV10": 0.34, "optB88-vdW": 0.58, "RPBE": 0.64}}, "rise_of_the_top_from_the_clean_face_eV": {"rev-vdW-DF2": 0.88, "r²SCAN+rVV10": 1.14, "optB88-vdW": 0.73, "RPBE": 0.82, "range": "0.41 eV, 46% of their mean size (0.41 eV without RPBE)", "signs": "agree"}, "rates": {"about": "By transition-state theory, at kT/h over the highest in free energy of the top and the two sides, with no tunnelling, diffusion or count of equivalent paths. Where two fragments meet, a constant is per site, and is to be multiplied by both coverages. The adsorbate's atoms vibrate harmonically on a rigid slab, with imaginary modes and those under 50 cm⁻¹ raised to that, which understates the entropy of what is loosely bound. They leave out the layer's own vibrations and the entropy of its arrangements.", "°C": [200, 300, 400], "forward": {"rev-vdW-DF2_zero_point_change_to_the_top_eV": -0.17, "rev-vdW-DF2_prefactor_over_the_top_at_300_°C_per_s": "9.8e+12", "log10_rate_constant_per_s": {"rev-vdW-DF2": [-5.2, -2.0, 0.3], "r²SCAN+rVV10": [-7.0, -3.4, -0.9], "optB88-vdW": [-5.8, -2.5, -0.1], "RPBE": [-6.0, -2.6, -0.2], "range": [1.8, 1.4, 1.2], "range_without_RPBE": [1.8, 1.4, 1.2]}}, "backward": {"rev-vdW-DF2_zero_point_change_to_the_top_eV": -0.07, "rev-vdW-DF2_prefactor_over_the_top_at_300_°C_per_s": "9.7e+12", "log10_rate_constant_per_s": {"rev-vdW-DF2": [-0.4, 2.0, 3.7], "r²SCAN+rVV10": [0.2, 2.5, 4.1], "optB88-vdW": [-0.6, 1.8, 3.5], "RPBE": [-0.3, 2.1, 3.7], "range": [0.8, 0.7, 0.6], "range_without_RPBE": [0.8, 0.7, 0.6]}}}, "in_rev-vdW-DF2": {"apart": {"CHC*": "C to 2 Si; C to 1 Si", "C2*": "C to 2 Si (×2)", "H*": "H to 1 Si"}, "along_the_path": {"before": {"eV_against_the_top_on_the_structures_mesh": -1.88, "parting_C2–H3_Å": 1.1, "bonded": "C to 2 Si; C to 1 Si"}, "top": {"eV_against_the_top_on_the_structures_mesh": 0.0, "parting_C2–H3_Å": 1.88, "bonded": "C to 2 Si; C to 1 Si; H to 1 Si"}, "after": {"eV_against_the_top_on_the_structures_mesh": -0.67, "parting_C2–H3_Å": 3.45, "bonded": "C to 2 Si (×2); H to 1 Si"}}, "at_the_top": {"bonds_to_the_slab_Å": {"C1–Si(l)": [1.84, 1.92], "C2–Si(l)": [1.9], "H3–Si(l)": [1.64]}, "own_bonds_Å": {"C1–C2": 1.31}, "bader_charge_e": -2.44, "bader_charges_e": {"C1": -1.29, "C2": -0.73, "H3": -0.42}, "work_function_eV": {"the_layer_alone": 4.54, "with_it": 4.63}, "wavenumbers_cm-1": "579i 287 402 444 525 618 855 1214 1535", "structure_Å": "C1 0.00 0.00 2.44; C2 -0.47 -1.16 2.82; H3 -2.26 -0.58 2.87; Si(l) -0.84 1.43 1.62; Si(l) 1.40 -0.49 1.22; Si(l) -0.06 -2.74 1.86; Si(l) -3.06 0.46 1.88"}}, "doubts": ["Some of these results are doubtful; see the notes after them."], "notes_on_the_results": {"doubts": ["C2* moves distant atoms of the slab or the layer by up to 1.34 Å, so its energy may include a change of the face itself."]}, "run_times": ["a search for a fragment's layers with the learned potential PET-MAD (120 atoms): 4,148 s on 16 vCPUs (AMD EPYC).", "anneals by molecular dynamics, and relaxations with a learned potential, and not DFT (112 atoms): 157 s on one shared H100.", "relaxations with a learned potential, and not DFT (112 atoms): 2 s on one shared H100.", "rev-vdW-DF2 relaxation of a slab in our DFT code, 5 runs (112 atoms): 57 to 104 s each on 16 vCPUs (AMD EPYC).", "rev-vdW-DF2 single point on a slab in our DFT code, with a search for lower electronic states, 4 runs (112 to 115 atoms): 29 to 812 s each on 16 vCPUs (AMD EPYC, Intel Xeon).", "a search for a fragment's poses with the learned potential PET-MAD (115 atoms): 295 s on 16 vCPUs (AMD EPYC).", "a search for a step's saddles with the learned potential PET-MAD (115 atoms): 976 s on 16 vCPUs (AMD EPYC).", "rev-vdW-DF2 search for a saddle and its ends in our DFT code, with the learned potential PET-MAD choosing the steps (115 atoms): 1,017 s on 16 vCPUs (AMD EPYC).", "r²SCAN+rVV10 single point on a slab in our DFT code, with a search for lower electronic states, 2 runs (112 to 115 atoms): 206 to 573 s each on 16 vCPUs (AMD EPYC, Intel Xeon).", "optB88-vdW single point on a slab in our DFT code, with a search for lower electronic states, 2 runs (112 to 115 atoms): 109 to 139 s each on 16 vCPUs (Intel Xeon).", "RPBE single point on a slab in our DFT code, with a search for lower electronic states, 2 runs (112 to 115 atoms): 55 to 214 s each on 16 vCPUs (Intel Xeon).", "rev-vdW-DF2 force constants of an adsorbate by finite differences in our DFT code (115 atoms): 875 s on 16 vCPUs (Intel Xeon)."]}